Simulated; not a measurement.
{"title": "HF turning AsH₂ into AsH₃, on bare In₀.₅Ga₀.₅As(110) (after 2 HF), with its F going to In", "sort": "an anion's removal by an acid", "process": "chemical etching, by neutral molecules or atoms in a vacuum, with no ions, light or solvent", "equation": "*In + *AsH₂ + HF(g) → *In–F + AsH₃(g)", "notation": "A star marks an atom that is bound to the rest of the solid, a dot a dangling bond, and (g) one molecule or atom in the gas. A cation is written with every halogen that touches it, shared ones included, and without its other anions, so that isn't its valence.", "surface": "bare In₀.₅Ga₀.₅As(110). The surface had already been through *In + *As + HF(g) → *In–F + *As–H. Then came *In + *AsH + HF(g) → *In–F + *AsH–H. Each earlier step gave the lowest such product that a search found, whatever its barrier.", "molecules": ["HF, hydrogen fluoride"], "series": [{"series": "A molecule parts over two of the surface's atoms (the etchant: HF; the proton's relay: none; the earlier steps: 2 × HF on one anion; the atoms to which its halves are drawn: a cation and AsH₂)", "what_changes": "the surface and its site", "here": "bare In₀.₅Ga₀.₅As(110); In and AsH₂"}, {"series": "A molecule parts over two of the surface's atoms (the etchant: HX; the proton's relay: none; the surface: bare In₀.₅Ga₀.₅As(110); the earlier steps: 2 × HX on one As; the atoms to which its halves are drawn: In and AsH₂)", "what_changes": "the halogen X", "here": "F"}], "method": {"slab": "The slab was cut from the bulk crystal, with 5 atomic layers and a bare, relaxed back. The lowest 2 are held. For this record DFT relaxed all but the 24 held atoms of the slab's 64 (Ga₁₅In₁₅As₃₀H₂F₂), in a periodic cell of 10.16 by 14.35 Å at 90° (1.46 nm²) that is 25 Å high. The cell's sides and the held atoms' places were set beforehand, with our DFT code, another plane-wave PAW code.", "dft": "Plane-wave PAW DFT in VASP 6.6.1, with a cutoff of 500 eV, a 2×2 mesh of k-points shifted from Γ by 0.5 and 0.5 of a step, Gaussian smearing of 0.01 eV and a dipole correction. Each gas is one molecule in a box, at the same cutoff. The PAW datasets are VASP's As_GW, As_d, F_GW_new, Ga_d, H_GW and In_d, whose projectors are applied in real space on slabs. Of an element's two, the one with the d shell as valence is for its atoms in the bonds that the search named, those that leave, those bound to N, O or F before the step, and a gas's. Structures were converged on r²SCAN+rVV10's own forces, to 0.045 eV/Å unless a doubt says otherwise, by our optimiser, in which a learned potential only chooses the next point. A few later relaxations took BFGS steps instead. Each energy is then a single point from a fresh start, with its total moment held at a whole number. Where a closed shell on a slab had orbitals that polarise easily, or a narrow gap, a start with opposed moments was tried too, and a triplet if that won, if the gap was narrow or, in r²SCAN+rVV10, if one atom had filled and empty levels close together. A molecule with a small gap was tried at other total moments. Other methods began from r²SCAN+rVV10's moments, and on a slab kept an open shell's total. The lowest state is given, and that search can miss a lower one. The values in HSE06-D3(BJ), rev-vdW-DF2 and RPBE are such single points on r²SCAN+rVV10's structures, and not those methods' own minima or saddles. RPBE has no dispersion term, so can put a state that dispersion binds, as it does a large adsorbed molecule, far too high. Short launches in RPBE start each run, seed its spins, and print the charges of r²SCAN+rVV10's orbitals, which they then hold still. Their energies and forces, of which VASP can warn, aren't used. HSE06's exact exchange is on VASP's coarser grid (PRECFOCK = Fast), which by an estimate puts about 1% of such cases off by 0.02 to 0.05 eV, or over 10% of a small value.", "search": "Paths were searched with the potential PET-MAD (PET-MAD-S 1.6, learned from r²SCAN without spin), with D3(BJ) added. From 1 choice of reacting atoms it relaxed 112 poses with the bonds half made, tried to climb from 16 of them to saddles, and drove the bonds from 10 other starts, and found 17 paths, repeats included. 2 of the lowest paths were then tried in DFT. The record gives one that runs downhill from the gas if there is one, and otherwise the lowest, preferring those without side reactions. Each saddle has a negative curvature in DFT, and was followed down on both sides. A lower path, or another reaction altogether, may exist. Any barrier between the gas and the path's start wasn't searched for in DFT. Beside those counts, a second search from 40 new starts, with another learned potential, offered DFT no further path. The lowest product was also sought by a second search, from new starts. DFT also relaxed another form of the surface before the step, which was built with the same rearrangement as in one of the step's products.", "zero_point_terms": "They are harmonic, from the vibrations of 13 atoms at and around the reacting bonds, with all the others held. DFT's are from central differences of 0.03 Å, which soften the turning of an X–H, so that a free H₂'s or HF's reads up to about 200i cm⁻¹. "}, "known_errors": ["This sort of step hasn't been checked against measurements. Where 17 saddles from the same search were set against experiments, mostly for small molecules on silicon and metals, r²SCAN+rVV10's energy from the gas was off by 0.38 eV on average (70% of their mean size), and too low in 16. These checks, and any counts of repeated searches, are from calculations in our DFT code, another code. The quickest 26 of 28 steps that were searched afresh in both codes had the same sort of outcome, though in one a search found only a part of the path. Their r²SCAN+rVV10 barriers and other energies differed by a mean 0.018 eV (under 2%), and by at most 0.05 eV but for two reaction energies (0.13 and 0.28 eV), whose searches probably found different products. The other 2 weren't compared.", "In a random 44 steps with a whole barrier, a harder search from another seed moved that by a mean 0.04 eV (3%), and lowered no highest saddle by over 0.05 eV, but in two it found only a barrier 0.3 or 0.5 eV (5 or 48%) higher. Of eight with a partial or stray path, it lowered one by 1.05 eV (75% of those barriers' mean). Of 11 with no barrier, it gave a saddle in one. ", "Energies are electronic ones, extrapolated to no smearing, with no zero-point, thermal or entropy terms and no spin–orbit coupling. They hold for this slab and coverage, and the slab's size wasn't varied for this case.", "A surface that earlier steps prepared may not be in its lowest form. "], "doubts": ["The alloy is modelled as ordered, with alternate cube planes of In and Ga, so that the two alternate along the face's chains.", "Some of these results are doubtful; see the notes after them."], "reacting_bonds": {"mechanism_searched": "The molecule's F goes to In. Its H goes to AsH₂, which leaves as AsH₃.", "site_and_mechanism": "over two bonded atoms", "bonds_to_form": ["In53–F65", "As58–H66"], "bonds_to_break": ["F65–H66"], "bonds_free_to_break_or_stay": ["As58–In53", "As58–Ga55"]}, "outcome": "Two saddles were found on the path. The step's largest rise is from the path's end to the products apart.", "values": [{"quantity": "barrier, for a later part of the step", "definition": "The energy of saddle 2 less that of the path's start. It's the path's largest rise from a minimum to a later saddle.", "eV": {"r²SCAN+rVV10": 0.4, "HSE06-D3(BJ)": 0.44, "rev-vdW-DF2": 0.46, "RPBE": 0.41}, "agreement": "The slab's 3 methods with dispersion span 0.06 eV, or 15% of r²SCAN+rVV10's value.", "zero_point_term_to_add_eV": {"r²SCAN+rVV10": -0.09}}, {"quantity": "saddle's energy from the gas, for a later part of the step", "definition": "The energy of saddle 2 less that of the reactants apart. It's negative where the saddle lies below the gas's level.", "eV": {"r²SCAN+rVV10": -0.22, "HSE06-D3(BJ)": -0.04, "rev-vdW-DF2": -0.02, "RPBE": 0.35}, "agreement": "The slab's 3 methods with dispersion agree on the sign, and span 0.20 eV, or 91% of r²SCAN+rVV10's value. RPBE, without dispersion, has the opposite sign to r²SCAN+rVV10.", "zero_point_term_to_add_eV": {"r²SCAN+rVV10": -0.05}}, {"quantity": "reverse barrier, for a part of the step", "definition": "The energy of saddle 2 less that of the path's end. It's the largest such rise on the way back from the path's end.", "eV": {"r²SCAN+rVV10": 0.82, "HSE06-D3(BJ)": 0.82, "rev-vdW-DF2": 0.69, "RPBE": 0.62}, "agreement": "The slab's 3 methods with dispersion span 0.13 eV, or 16% of r²SCAN+rVV10's value.", "zero_point_term_to_add_eV": {"r²SCAN+rVV10": -0.08}}, {"quantity": "largest rise", "definition": "Each method's own largest rise from one state to a later one, between the reactants and the products, among the states that it calculated. In r²SCAN+rVV10 it's from the path's end to the products apart.", "eV": {"r²SCAN+rVV10": 0.99, "HSE06-D3(BJ)": 1.13, "rev-vdW-DF2": 0.8, "RPBE": 0.41}, "agreement": "The slab's 3 methods with dispersion span 0.33 eV, or 33% of r²SCAN+rVV10's value.", "zero_point_term_to_add_eV": {"r²SCAN+rVV10": -0.07}}, {"quantity": "adsorption energy", "definition": "The energy of the path's start less that of the reactants apart. It's negative where the gas binds, before it reacts. Only places near the reacting sites were searched.", "eV": {"r²SCAN+rVV10": -0.62, "HSE06-D3(BJ)": -0.48, "rev-vdW-DF2": -0.48, "RPBE": -0.06}, "agreement": "The slab's 3 methods with dispersion agree on the sign, and span 0.14 eV, or 23% of r²SCAN+rVV10's value. RPBE, without dispersion, has the same sign as r²SCAN+rVV10.", "zero_point_term_to_add_eV": {"r²SCAN+rVV10": 0.05}}, {"quantity": "reaction energy"}, {"quantity": "reaction energy before anything leaves"}, {"quantity": "desorption energy of what leaves", "definition": "The energy of the products apart less that of the path's end. It includes the surface's relaxation afterwards, and no barrier to it was searched for.", "eV": {"r²SCAN+rVV10": 0.99, "HSE06-D3(BJ)": 1.13, "rev-vdW-DF2": 0.8, "RPBE": 0.26}, "agreement": "The slab's 3 methods with dispersion agree on the sign, and span 0.33 eV, or 33% of r²SCAN+rVV10's value. RPBE, without dispersion, has the same sign as r²SCAN+rVV10.", "zero_point_term_to_add_eV": {"r²SCAN+rVV10": -0.07}}, {"quantity": "reaction energy, from a lower form of the surface"}], "notes": ["A separate search over sites and conformers found no product of this equation alone that lies more than 0.05 eV below this path's."], "states": {"about": "All of these are r²SCAN+rVV10's, unless a key names another method. An atom's number is its place in the cell, and a bonded neighbour is any atom within about 1.3 times the sum of the covalent radii, which at a saddle can be a mere contact. Energies count from the surface before the step, with any arriving gas far away. An imaginary wavenumber is from DFT's curvature along a direction that the optimiser's model gave, so its size is roughly a lower limit. Stiff vibrations are the harmonic ones above 1300 cm⁻¹, of the atoms around the reacting bonds alone. A slab's gap and edges are those of the whole thin slab at its k-points, surface states and underside included, so they aren't the material's own. Those points omit Γ, so they can overstate even the slab's gap, and serve only to compare states. Where a molecule has no bound empty level, its LUMO is a state of its box. The dipole is the whole cell's, and is positive where its positive end is on top. Bader's charges are from VASP's smooth valence density, in basins that critic2 found, and in tests lay up to 0.23 e from those of our DFT code (about 6% of Si's, and 10% of H's). ", "in_order": [{"state": "the surface before the step", "is": "a minimum", "lengths_Å": {"As58–In53": 2.76, "As58–Ga55": 2.51}, "stiff_vibrations_per_cm": [2210, 2245], "bonded_neighbours_Å": {"In53": "F61 2.00, As38 2.62, As50 2.63, As58 2.76", "Ga55": "F63 1.99, As49 2.45, As46 2.45, As58 2.51", "As58": "H62 1.50, H64 1.51, Ga55 2.51, In53 2.76"}, "bader_charges_e": {"In53": 1.1, "Ga55": 0.91, "As58": 0.22}, "gap_eV": {"r²SCAN+rVV10": 1.69, "HSE06-D3(BJ)": 2.05}, "band_edges_from_the_vacuum_eV": {"r²SCAN+rVV10": {"highest_filled": -5.48, "lowest_empty": -3.79}, "HSE06-D3(BJ)": {"highest_filled": -5.65, "lowest_empty": -3.6}}, "dipole_e_Å": -0.06}, {"state": "the arriving gas", "is": "a molecule of HF", "lengths_Å": {"F65–H66": 0.92}, "stiff_vibrations_per_cm": [4055], "bonded_neighbours_Å": {"F65": "H66 0.92", "H66": "F65 0.92"}, "bader_charges_e": {"F65": -0.77, "H66": 0.77}, "homo_lumo_gap_eV": {"r²SCAN+rVV10": 9.72, "HSE06-D3(BJ)": 10.73}}, {"state": "the path's start", "is": "a minimum", "energy_eV": -0.62, "lengths_Å": {"In53–F65": 3.54, "As58–H66": 3.61, "F65–H66": 1.03, "As58–In53": 4.88, "As58–Ga55": 2.42}, "stiff_vibrations_per_cm": [2132, 2145, 2160], "bonded_neighbours_Å": {"In53": "F61 2.09, As50 2.53, As38 2.55", "Ga55": "F63 1.95, As58 2.42, As49 2.46, As46 2.49", "As58": "H62 1.52, H64 1.53, Ga55 2.42", "F65": "H66 1.03, In42 2.36", "H66": "F65 1.03"}, "bader_charges_e": {"In53": 1.0, "Ga55": 0.94, "As58": 0.29, "F65": -0.81, "H66": 0.76, "sum over the atoms from the gas": -0.05}, "gap_eV": {"r²SCAN+rVV10": 1.68, "HSE06-D3(BJ)": 2.05}, "dipole_e_Å": -0.21, "other_bonds_since_the_reactants": "In42–F65 formed"}, {"state": "saddle 1", "is": "a saddle", "energy_eV": -0.28, "lengths_Å": {"In53–F65": 2.55, "As58–H66": 2.53, "F65–H66": 0.95, "As58–In53": 4.54, "As58–Ga55": 2.43}, "angles_deg": {"H66–F65–In53": 88, "As58–In53–F65": 47, "F65–H66–As58": 147, "In53–As58–H66": 30, "Ga55–As58–H66": 91}, "stiff_vibrations_per_cm": [2164, 2199, 3486], "bonded_neighbours_Å": {"In53": "F61 2.00, F65 2.55, As50 2.55, As38 2.59", "Ga55": "F63 1.99, As58 2.43, As49 2.45, As46 2.49", "As58": "H62 1.51, H64 1.52, Ga55 2.43", "F65": "H66 0.95, In53 2.55", "H66": "F65 0.95"}, "bader_charges_e": {"In53": 1.15, "Ga55": 0.91, "As58": 0.27, "F65": -0.81, "H66": 0.77}, "gap_eV": {"r²SCAN+rVV10": 1.71, "HSE06-D3(BJ)": 2.06}, "dipole_e_Å": -0.23}, {"state": "intermediate 1", "is": "a minimum", "energy_eV": -0.35, "lengths_Å": {"In53–F65": 2.33, "As58–H66": 2.03, "F65–H66": 1.0, "As58–In53": 4.26, "As58–Ga55": 2.43}}, {"state": "saddle 2", "is": "a saddle", "energy_eV": -0.22, "lengths_Å": {"In53–F65": 2.17, "As58–H66": 1.68, "F65–H66": 1.26, "As58–In53": 4.02, "As58–Ga55": 2.45}, "angles_deg": {"H66–F65–In53": 105, "As58–In53–F65": 45, "F65–H66–As58": 163, "In53–As58–H66": 33, "Ga55–As58–H66": 99}, "imaginary_wavenumber_per_cm": 461, "stiff_vibrations_per_cm": [2261, 2287], "bonded_neighbours_Å": {"In53": "F61 1.99, F65 2.17, As50 2.55, As38 2.62", "Ga55": "F63 1.95, As49 2.41, As46 2.43, As58 2.45", "As58": "H62 1.50, H64 1.50, H66 1.68, Ga55 2.45", "F65": "H66 1.26, In53 2.17", "H66": "F65 1.26, As58 1.68"}, "bader_charges_e": {"In53": 1.28, "Ga55": 0.94, "As58": 0.33, "F65": -0.75, "H66": 0.35}, "gap_eV": {"r²SCAN+rVV10": 1.71, "HSE06-D3(BJ)": 2.06}, "dipole_e_Å": -0.07}, {"state": "the path's end", "is": "a minimum", "energy_eV": -1.05, "lengths_Å": {"In53–F65": 2.13, "As58–H66": 1.49, "F65–H66": 4.1, "As58–In53": 4.52, "As58–Ga55": 2.57}, "stiff_vibrations_per_cm": [2228, 2258, 2301], "bonded_neighbours_Å": {"In53": "F61 2.01, F65 2.13, As50 2.57, As38 2.61", "Ga55": "F63 1.87, As49 2.40, As46 2.41, As58 2.57", "As58": "H66 1.49, H62 1.50, H64 1.51, Ga55 2.57", "F65": "In53 2.13, In42 2.14", "H66": "As58 1.49"}, "bader_charges_e": {"In53": 1.29, "Ga55": 0.99, "As58": 0.75, "F65": -0.78, "H66": -0.16}, "gap_eV": {"r²SCAN+rVV10": 1.7, "HSE06-D3(BJ)": 2.05}, "dipole_e_Å": 0.19, "other_bonds_since_the_reactants": "In42–F65 formed"}, {"state": "the surface after the step", "is": "a minimum", "lengths_Å": {"In53–F65": 2.14}, "bonded_neighbours_Å": {"In53": "F61 1.98, F65 2.14, As50 2.57, As38 2.63", "Ga55": "F63 1.85, As49 2.35, As46 2.37", "F65": "In42 2.13, In53 2.14"}, "bader_charges_e": {"In53": 1.32, "Ga55": 0.94, "F65": -0.78}, "gap_eV": {"r²SCAN+rVV10": 1.69, "HSE06-D3(BJ)": 2.04}, "band_edges_from_the_vacuum_eV": {"r²SCAN+rVV10": {"highest_filled": -5.74, "lowest_empty": -4.05}, "HSE06-D3(BJ)": {"highest_filled": -5.9, "lowest_empty": -3.86}}, "dipole_e_Å": -0.28, "other_bonds_since_the_reactants": "In42–F65 formed"}, {"state": "the leaving gas", "is": "a molecule of AsH₃", "lengths_Å": {"As58–H66": 1.52}, "stiff_vibrations_per_cm": [2181, 2198, 2200], "bonded_neighbours_Å": {"As58": "H62 1.52, H64 1.52, H66 1.52", "H66": "As58 1.52"}, "bader_charges_e": {"As58": 0.73, "H66": -0.24}, "homo_lumo_gap_eV": {"r²SCAN+rVV10": 6.76, "HSE06-D3(BJ)": 6.84}}]}, "structures": {"about": "Positions in Å of the reacting groups and the atoms that hold them, with the vacuum along +z. The minima and saddles are r²SCAN+rVV10's. The slab is periodic in its plane, so two bonded atoms may be printed a cell apart.", "the path's start": "As38 2.59 3.45 12.43; In42 6.92 5.88 12.62; As46 6.16 0.97 12.65; As49 9.60 2.60 14.79; As50 2.59 7.57 14.82; In53 3.03 5.15 14.27; Ga55 7.17 2.31 14.49; As58 6.12 2.23 16.67; F61 4.68 4.69 15.48; H62 4.80 1.75 16.08; F63 6.61 3.93 13.57; H64 6.61 0.79 16.80; F65 6.36 6.19 14.89; H66 5.67 5.50 15.22", "saddle 1": "As38 2.63 3.53 12.47; In42 6.93 5.85 12.43; As46 6.14 1.03 12.68; As49 9.59 2.64 14.78; As50 2.56 7.55 14.84; In53 3.03 5.06 14.52; Ga55 7.16 2.40 14.48; As58 6.12 2.52 16.67; F61 3.46 3.80 16.02; H62 5.20 1.33 16.50; F63 6.55 4.12 13.70; H64 7.25 1.70 17.27; F65 5.26 5.60 15.63; H66 5.16 4.80 16.13", "saddle 2": "As38 2.65 3.58 12.53; In42 6.92 5.86 12.44; As46 6.11 0.95 12.60; As49 9.63 2.58 14.81; As50 2.54 7.60 14.83; In53 3.04 5.10 14.62; Ga55 7.30 2.26 14.27; As58 5.96 2.85 16.23; F61 2.81 3.78 16.09; H62 4.80 1.96 16.56; F63 6.76 3.96 13.48; H64 6.77 2.78 17.48; F65 5.14 5.40 15.07; H66 5.47 4.39 15.76", "the path's end": "As38 2.62 3.57 12.51; In42 6.80 5.86 12.58; As46 6.10 0.90 12.54; As49 9.63 2.51 14.84; As50 2.60 7.53 14.84; In53 3.38 5.10 14.48; Ga55 7.36 2.15 14.17; As58 6.08 2.02 16.39; F61 3.97 3.76 15.85; H62 4.70 1.45 16.52; F63 6.82 3.82 13.54; H64 6.83 1.06 17.28; F65 5.38 5.79 14.18; H66 6.04 3.21 17.29"}, "notes_on_the_results": {"doubts": ["By the path's start As58 and F61 have already moved by over 1 Å, with In53–As58 parted. No saddle was located for that, and one may lie higher.", "In the path's start, from which the barrier counts, the gas is bonded to In42 and not to the reacting site. It binds there by 0.62 eV in r²SCAN+rVV10, so much of that value may be its release, and not the reaction's own barrier."]}, "run_times": ["search for the lowest product with the learned potential PET-MAD and D3(BJ), 3 runs (62 to 66 atoms): 142 to 155 s each on 16 vCPUs (AMD EPYC, Intel Xeon).", "r²SCAN+rVV10 relaxation in VASP, with the learned potential PET-MAD choosing the steps, 17 runs (60 to 66 atoms): 527 to 4,557 s each on 32 vCPUs (AMD EPYC, Intel Xeon).", "r²SCAN+rVV10 single point in VASP, after a rough start in RPBE, 23 runs (60 to 66 atoms): 545 to 1,972 s each on 32 vCPUs (AMD EPYC, Intel Xeon).", "r²SCAN+rVV10 relaxation of a molecule in VASP, with the learned potential PET-MAD choosing the steps, 3 runs (2 to 4 atoms): 112 to 141 s each on 8 vCPUs (AMD EPYC).", "r²SCAN+rVV10 single point of a molecule in VASP, after a rough start in RPBE, 3 runs (2 to 4 atoms): 94 to 106 s each on 8 vCPUs (AMD EPYC).", "relaxations with the learned potential PET-MAD and D3(BJ), 2 runs (62 to 64 atoms): 110 to 111 s each on 8 vCPUs (AMD EPYC, Intel Xeon).", "search for the step's paths with the learned potential PET-MAD and D3(BJ) (66 atoms): 1,437 s on 16 vCPUs (Intel Xeon).", "starts for a second search with the learned potential PET-MAD and D3(BJ) (66 atoms): 238 s on 8 vCPUs (AMD EPYC).", "searches for saddles and their ends with a learned potential, and not DFT (66 atoms): 159 s on one shared H100.", "r²SCAN+rVV10 search for saddles and their ends in VASP, with the learned potential PET-MAD choosing the steps (66 atoms): 11,613 s on 32 vCPUs (AMD EPYC).", "first guesses at the step's saddles with the learned potential PET-MAD and D3(BJ) (66 atoms): 337 s on 16 vCPUs (AMD EPYC).", "relaxations with a learned potential, and not DFT (62 atoms): 18 s on one shared H100.", "checks of the proposed structures with the learned potential PET-MAD and D3(BJ) (66 atoms): 37 s on 8 vCPUs (AMD EPYC).", "rev-vdW-DF2 single point of a molecule in VASP, after a rough start in RPBE, 2 runs (2 to 4 atoms): 34 to 37 s each on 8 vCPUs (AMD EPYC, Intel Xeon).", "RPBE single point of a molecule in VASP, after a rough start in RPBE, 2 runs (2 to 4 atoms): 18 to 20 s each on 8 vCPUs (AMD EPYC, Intel Xeon).", "HSE06-D3(BJ) single point of a molecule in VASP, after a rough start in RPBE, 2 runs (2 to 4 atoms): 23 to 30 s each on 8 vCPUs (AMD EPYC, Intel Xeon).", "rev-vdW-DF2 single point in VASP, after a rough start in RPBE, 7 runs (62 to 66 atoms): 716 to 1,861 s each on 32 vCPUs (AMD EPYC, Intel Xeon).", "RPBE single point in VASP, after a rough start in RPBE, 7 runs (62 to 66 atoms): 613 to 1,780 s each on 32 vCPUs (AMD EPYC, Intel Xeon).", "HSE06-D3(BJ) single point in VASP, after a rough start in RPBE, 7 runs (62 to 66 atoms): 2,413 to 6,990 s each on 32 vCPUs (AMD EPYC, Intel Xeon).", "r²SCAN+rVV10 force constants by finite differences in VASP, 6 runs (62 to 66 atoms): 9,721 to 36,553 s each on 32 vCPUs (AMD EPYC, Intel Xeon).", "r²SCAN+rVV10 force constants by finite differences in VASP, 2 runs (2 to 4 atoms): 263 to 602 s each on 8 vCPUs (AMD EPYC, Intel Xeon).", "r²SCAN+rVV10 relaxation in VASP, by BFGS steps (64 atoms): 4,435 s on 32 vCPUs (Intel Xeon)."]}